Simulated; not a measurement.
{"formula": "UCl3F", "space_group": "C2/m", "property": "orbital make-up of the electronic states", "method": {"name": "r²SCAN+rVV10, with Löwdin's projections of the states", "program": "our DFT code", "known_error": "In our tests on 61 crystals, our DFT code and VASP agreed within 0.05 eV on a centre and 1 point on a share nine times in ten, but another choice of orbitals often changes a share by 10 to 60% of itself, and typically moves a centre by 0.1 eV, or by 0.3 for an early metal's d and 0.7 for a metal's p."}, "notes": ["Our DFT code projects the states on free atoms' orbitals, made orthogonal by Löwdin's method, and our own script averages over energy, so counts and shares are approximate.", "A shell's centre is the mean energy of the middle 80% of its filled states, over all its element's atoms, and its marks are the means around their 10% and 90% points. Its count includes its share of the bonds, so a formally empty shell has one too.", "What a shell has below the lowest energy that is counted, as in the 2s bands of N, O and F, is left out, so its count can be short.", "Energies are from the valence-band top, and states are counted down to −12 eV. A shell may have gaps between its marks, so its centre is a mean and needn't be a level. Weight in a distant band can pull a mark far out, and the centre too.", "In reality the 5f states of U are much changed by spin–orbit coupling and by correlation, which are left out, so their figures are only a rough guide.", "The shares of the highest filled and the lowest empty state are means over any states that are degenerate with them. Those within 0.3 eV can differ, since a flatter band nearby can outweigh that state.", "The rest of the states lies in shells that aren't named, such as most elements' outer s, or in no orbital, as between the atoms. Most metals' empty p shells aren't projected on, so their neighbours' counts and shares take in part of that weight.", "The d shell of U is wide enough to take in part of the neighbours' states, so its weight in the filled states can be too high.", "The remaining notes are on the crystal's structure and ground state.", "A partly filled 5f shell has several states in r²SCAN, and a calculation can end in one that is up to 0.1 eV per atom above the lowest, with another gap and another ranking of the magnetic orders. In our tests against measurement, r²SCAN bound uranium's fluorides and chlorides too strongly, by 0.06 to 0.24 eV per atom, and most at its highest valences.", "The ground state's moments on uranium are the spins alone, without the orbital moments that spin–orbit coupling brings. The real moments on uranium, and their order, may be quite different, or they may vanish.", "r²SCAN puts the filled 5f levels of uranium too high and the empty ones too low, so the real gap may be much wider than r²SCAN's, as it was by 1.5 to 2 eV in our tests of three dioxides.", "With spin–orbit coupling a gap in r²SCAN+rVV10 is usually too narrow, so it needn't be nearer the real one than the gap without.", "r²SCAN+rVV10 can choose the wrong magnetic order, or give one to a crystal that really has none."], "caution": "The crystal's structure or ground state is in some doubt; see the notes after the results.", "structure": {"cell": {"a": 10.646, "b": 8.345, "c": 7.591, "beta": 136.2}, "sites": [["U", "4i", 0.1282, 0, 0.3625], ["Cl", "4i", 0.2039, 0, 0.7777], ["Cl", "8j", 0.047, 0.3101, 0.3116], ["F", "4i", 0.1551, 0, 0.1063]], "relaxed_in": "r²SCAN+rVV10", "starting_structure": "a calculated one from the Alexandria database"}, "values": {"filled_shells": {"U 6d": {"electrons_per_atom": 1.5, "centre_eV": -4.43, "lower_mark_eV": -6.3, "upper_mark_eV": -2.7}, "U 5f": {"electrons_per_atom": 2.8, "centre_eV": -0.96, "lower_mark_eV": -4.0, "upper_mark_eV": -0.1}, "Cl 3p": {"electrons_per_atom": 5.2, "centre_eV": -3.13, "lower_mark_eV": -4.5, "upper_mark_eV": -2.0}, "F 2p": {"electrons_per_atom": 5.4, "centre_eV": -5.6, "lower_mark_eV": -6.4, "upper_mark_eV": -4.2}}, "shares_within_0.3_eV_of_the_valence_band_top_percent": {"U 5f": 93, "Cl 3p": 5, "F 2p": 1, "U 6d": 1, "the rest": 1}, "shares_within_0.3_eV_of_the_conduction_band_bottom_percent": {"U 5f": 87, "Cl 3p": 8, "F 2p": 2, "U 6d": 2, "the rest": 1}, "shares_of_the_highest_filled_state_percent": {"U 5f": 92, "Cl 3p": 4, "U 6d": 2, "F 2p": 2}, "shares_of_the_lowest_empty_state_percent": {"U 5f": 91, "Cl 3p": 6, "U 6d": 2, "F 2p": 1, "the rest": 1}, "other_spins_edge_below_the_valence_band_top_eV": 1.58, "other_spins_edge_above_the_conduction_band_bottom_eV": 0.85, "top_and_bottom_have_opposite_spins": false}, "ground_state": {"method": "r²SCAN+rVV10", "program": "our DFT code", "energy_above_hull_meV_per_atom": 23, "magnetic_order": "ferromagnetic", "kind_of_order_is_decided_in_this_method": false}, "notes_on_the_results": {"notes": ["The remaining notes are on the crystal's structure and ground state.", "The crystal's relaxation moved far from the starting structure.", "The crystal's strongest bonds, judged by their lengths, formed layers before its relaxation, and now form a three-dimensional network.", "The magnetic order is undecided, since the lowest states are too close to rank with confidence.", "The gap depends on the order: in r²SCAN+rVV10 and on the same k-points, another state, with opposed spins and no net moment, has a gap that is 0.09 eV wider."]}, "run_times": {"this_property": ["Our DFT code, r²SCAN+rVV10 single point with density of states (10 atoms, 6×6×6 k-mesh, 11×11×11 k-mesh for the density of states, spin-polarised): 2.2 min on 16 vCPUs (Intel Xeon)."]}}